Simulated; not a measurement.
{"formula": "La8As4PSe3", "space_group": "R-3m", "property": "relaxed structure and formation energy", "method": {"name": "r²SCAN+rVV10", "program": "dft"}, "notes": ["A learned potential took the relaxation's first steps, and DFT finished it. No distortion of lower symmetry was looked for, except any that an order of spins or orbitals brings, so the crystal may be unstable against one.", "The hull is built from a list of measured and predicted phases of these elements, in the same method. Most of those were relaxed by a learned potential and then loosely by DFT, which in a few left the potential's cell as it was.", "The states at the Fermi level are averaged over about 0.1 eV.", "A label such as La1 counts that element's sites, in the structure's order.", "The formation energy is relative to double hcp La, grey As, black P (measured enthalpies usually start from red P or else from white P, which lies higher) and trigonal Se.", "Our list of phases has no other structure of this formula, so none was compared."], "structure": {"cell": {"a": 8.662, "c": 21.181}, "sites": [["La", "6c", 0, 0, 0.2529], ["La", "18h", 0.1635, 0.8365, 0.5843], ["As", "3a", 0, 0, 0], ["As", "9e", 0.5, 0, 0], ["P", "3b", 0, 0, 0.5], ["Se", "9d", 0.5, 0, 0.5]], "relaxed_in": "r²SCAN+rVV10", "before_relaxation": {"source": "a calculated one from the Alexandria database", "space_group": "R-3m", "cell": {"a": 8.691, "c": 21.25}, "sites": [["La", "6c", 0, 0, 0.2528], ["La", "18h", 0.1634, 0.8366, 0.5841], ["As", "3a", 0, 0, 0], ["As", "9e", 0.5, 0, 0], ["P", "3b", 0, 0, 0.5], ["Se", "9d", 0.5, 0, 0.5]]}}, "values": {"formation_energy_eV_per_atom": -2.053, "energy_above_hull_meV_per_atom": 6, "cohesive_energy_eV_per_atom": 5.66, "band_gap_eV": 0.0, "states_at_fermi_level_per_eV_per_atom": 0.35, "unenhanced_sommerfeld_coefficient_mJ_per_K2_per_mol_of_atoms": 0.82, "density_g_per_cm3": 6.08, "volume_Å3_per_atom": 28.67, "magnetic_order": "none", "dimensions_of_bonding": 3, "is_polar": false, "nearest_neighbours_Å": {"La–As": 3.03, "La–P": 3.03, "La–Se": 3.09}, "neighbours": {"La1": "3 As at 3.03 Å and 3 Se at 3.10 Å [LaAs₃Se₃ octahedron]", "La2": "3 As (2 at 3.03 and 1 at 3.09 Å), 1 P at 3.03 Å and 2 Se at 3.09 Å [LaAs₃PSe₂ octahedron]", "As1": "6 La at 3.09 Å", "As2": "6 La at 3.03 Å", "P": "6 La at 3.03 Å", "Se": "6 La (4 at 3.09 and 2 at 3.10 Å)"}, "lowest_mixture_of_other_formulas": [{"formula": "La3As2Se", "space_group": "Immm", "share_of_atoms": 0.75, "formation_energy_eV_per_atom": -2.037, "structure_is_from": "Alexandria"}, {"formula": "La2PSe", "space_group": "R-3m", "share_of_atoms": 0.25, "formation_energy_eV_per_atom": -2.127, "structure_is_from": "Alexandria"}], "energy_above_that_mixture_meV_per_atom": 6}, "notes_on_the_results": {"notes": ["Through its 3 As and 3 Se, La1 shares edges with 12 La, and corners with 6 La (La–As/Se–La 180°). Through its 3 As, 1 P and 2 Se, La2 shares edges with 12 La, and corners with 6 La (La–As/P/Se–La 180°).", "No lower state came from starting with parallel spins."], "on_the_method": {"known_error": "On compounds with a large volume per atom in our tests, it missed measured formation enthalpies by 0.06 eV per atom and volumes by 1.7% on average. Its competing phases and elements may have used any of our builds. Put on one zero, their energies agreed within 0.13 meV per atom in nine of ten, but about one magnetic run in fifty ended in another state."}}, "run_times": {"relaxation_and_ground_state": ["The learned potential PET-MAD, first guess at the structure, which DFT may not use (16 atoms): 9 s on 4 vCPUs (AMD EPYC).", "r²SCAN+rVV10 single point, 2 runs (16 atoms): 17 s (4×4×4 k-mesh, light settings) and 25 s (3×3×3 k-mesh, spin-polarised) on 4 vCPUs (AMD EPYC).", "r²SCAN+rVV10 single point, 3 runs (16 atoms): from 10 s (4×4×4 k-mesh, spin-polarised, light settings) to 15 s (8×8×8 k-mesh) on 16 vCPUs (AMD EPYC), summing to 36 s.", "r²SCAN+rVV10 relaxation (16 atoms, 108 k-points, 4 steps): 14 s on 16 vCPUs (AMD EPYC).", "r²SCAN+rVV10 single point with band energies (16 atoms, 5×5×5 k-mesh, bands at 65 k-points): 28 s on 16 vCPUs (AMD EPYC).", "Together these used 24 vCPU-minutes."]}}